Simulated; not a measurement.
{"material": "amorphous Sb₂₀Se₈₀", "nominal_atomic_percent": {"Sb": 20.0, "Se": 80.0}, "how_its_cells_were_made": "A learned potential (a NEP) made 4 melts of about 100 atoms. Molecular dynamics on the forces of r²SCAN+rVV10, by our DFT code at Γ and a low cutoff, cooled them from 1200 to 300 K at 14 K/ps, under 0.3 GPa. The same functional and build, without spin, then relaxed each glass's atoms and volume at 0 K. The load was chosen to bring six trial glasses near their measured densities when a learned potential cooled them. So fast a quench leaves more disorder than a real glass has, and keeps some of its melt's bonds. The composition may really crystallise or unmix.", "cell": "Number 4 of 4. One cell's values scatter about the glass's.", "atoms_in_the_cell": {"Sb": 20, "Se": 80}, "structure": {"method": "A quench on DFT's forces, last relaxed in r²SCAN+rVV10 by our DFT code.", "cubic_cell_side_angstrom": 14.679, "positions_angstrom": {"Sb": [[12.13, 9.52, 11.4], [0.37, 5.56, 3.59], [13.74, 2.11, 0.05], [7.93, 2.44, 11.34], [11.0, 7.98, 2.99], [12.31, 1.09, 11.46], [6.37, 0.02, 4.96], [14.04, 0.43, 6.66], [10.83, 5.03, 10.97], [5.84, 6.87, 9.42], [1.61, 7.74, 0.82], [13.52, 8.68, 7.48], [6.83, 0.44, 14.11], [1.18, 12.88, 1.06], [4.23, 11.69, 14.2], [4.91, 6.87, 3.58], [9.53, 13.21, 2.14], [10.63, 4.36, 4.82], [8.99, 11.63, 6.1], [1.94, 1.24, 4.05]], "Se": [[12.19, 4.14, 2.72], [13.59, 2.99, 10.13], [2.52, 10.67, 1.38], [0.06, 5.97, 12.12], [4.73, 9.58, 12.68], [8.46, 13.47, 7.84], [12.01, 13.13, 8.67], [2.58, 4.18, 4.38], [11.22, 6.84, 5.3], [2.88, 7.43, 6.93], [4.28, 10.41, 10.52], [7.47, 6.19, 3.77], [8.94, 5.17, 12.77], [14.34, 6.53, 8.68], [0.47, 5.32, 1.02], [9.54, 6.4, 9.12], [1.77, 7.8, 3.43], [3.46, 14.21, 1.45], [14.28, 2.18, 4.37], [12.41, 11.82, 6.73], [1.1, 5.9, 6.93], [3.2, 2.91, 10.09], [8.04, 10.41, 13.15], [6.49, 1.24, 9.56], [8.62, 0.1, 12.26], [12.47, 11.13, 2.19], [7.33, 12.95, 0.75], [9.89, 7.24, 13.33], [14.38, 0.33, 12.96], [12.26, 3.94, 6.79], [7.84, 8.46, 4.3], [3.44, 6.54, 12.85], [11.06, 11.91, 11.55], [12.79, 0.41, 1.85], [4.6, 14.1, 6.83], [6.87, 3.04, 2.06], [10.09, 2.71, 9.96], [0.0, 9.79, 10.94], [5.29, 3.48, 13.28], [10.23, 11.19, 13.65], [5.28, 13.91, 12.25], [13.81, 8.47, 0.0], [8.7, 8.62, 11.75], [9.34, 0.95, 3.15], [5.14, 2.95, 8.72], [8.08, 9.47, 2.18], [6.51, 4.57, 0.35], [2.01, 6.64, 10.97], [6.72, 8.69, 7.76], [7.16, 12.33, 4.37], [13.58, 10.77, 0.0], [0.28, 10.44, 8.71], [5.77, 9.95, 1.84], [3.55, 11.18, 4.77], [3.03, 14.6, 12.36], [13.22, 9.31, 3.41], [1.26, 2.07, 7.24], [11.0, 5.79, 1.54], [4.49, 11.77, 6.85], [14.11, 14.06, 9.25], [1.26, 11.54, 5.07], [11.82, 1.69, 7.32], [0.52, 13.38, 3.76], [11.07, 12.82, 5.04], [2.26, 1.57, 1.44], [11.55, 2.65, 13.45], [4.72, 6.0, 7.24], [11.43, 13.79, 0.38], [4.09, 4.6, 2.62], [2.08, 12.46, 12.88], [8.46, 0.61, 6.39], [5.11, 7.8, 1.14], [0.32, 3.64, 11.89], [7.78, 10.22, 9.16], [3.16, 4.39, 13.75], [11.43, 8.9, 8.98], [8.99, 2.23, 1.2], [7.61, 5.01, 8.97], [2.13, 1.03, 9.23], [6.05, 11.73, 9.82]]}}, "density": {"method": "The volume that r²SCAN+rVV10 gave in our DFT code, after its own quench.", "known_error": "It wasn't checked against measurements of glasses with Sb or Te.", "g_per_cm3": 4.6}, "thermal_conductivity": {"method": "Calculated by the harmonic theory of Allen and Feldman, in r²SCAN+rVV10 without spin, by our plane-wave PAW DFT code. That relaxed the cell's atoms again at its volume, to 0.003 eV/Å, and found its force constants by perturbation theory, at 300 eV and Γ. They were interpolated to 4×4×4 wavevectors, with the long-ranged forces of the Born charges. A mode's diffusivity sums its couplings to the others by the heat flux, and we gave that sum's delta function a Gaussian's standard deviation of 0.33 meV, which is four spacings of the lower half of the modes. The modes have Bose–Einstein statistics, and the structure is frozen at every temperature. Anharmonicity, the long free paths of sound waves, any electrons' heat and a film's interfaces are left out.", "known_error": "It usually reads low, and it failed its check on changes. For about 35 chalcogenide glasses and films at room temperature, it gave a median of about 0.75 of the measured value, and 0.6 to 1.15 for eight in ten. Most bulk selenides read about 0.7, as did Ge₂Sb₂Te₅, the best-measured film, while one laboratory's films and two Te-rich glasses mostly read high. It followed the changes among bulk Ge–Ga–Se glasses, but among like tellurides it did worse than assuming none. Other temperatures are unchecked, and many such glasses soften or crystallise below 600 K. Those checks were on cells that learned potentials had cooled, and none has tested cells that DFT cooled.", "at_300_k_w_per_m_k": 0.121, "along_x_y_and_z_at_300_k_w_per_m_k": [0.131, 0.122, 0.109], "by_temperature_w_per_m_k": {"100 K": 0.113, "150 K": 0.117, "200 K": 0.119, "250 K": 0.12, "300 K": 0.121, "400 K": 0.121, "500 K": 0.121, "600 K": 0.122}}, "dielectric_response": {"method": "Perturbation theory in r²SCAN+rVV10 by our DFT code, on one shifted k-point, with the ions' part from the harmonic modes at Γ. One soft mode can dominate that part in a cell.", "known_error": "These weren't checked against measurements, and defect levels in a quenched cell's gap can inflate them. In 99 chalcogenide cells the electronic constant was a median 6% above that of a method in VASP, and the static one 9%.", "electronic_dielectric_constant": 8.15, "static_dielectric_constant": 14.0, "mean_born_charges_e": {"Sb": 2.59, "Se": -0.65}}, "run_times": ["r²SCAN+rVV10 relaxation, perturbation theory with a field and Allen–Feldman sums in our DFT code (100 atoms): 3,237 s on 16 vCPUs (Intel Xeon)."]}